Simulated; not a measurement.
{"formula": "C13H16N2O3", "space_group": "P-1", "property": "relaxed structure and formation energy", "method": {"name": "r²SCAN+rVV10", "program": "dft", "known_error": "On molecular and organic crystals with hydrogen in our tests, none with a Hubbard U, it put 14 formation energies 0.1 eV per atom below their measured enthalpies, and made volumes 5% too small, on average. Its competing phases and elements may have used any of our builds. Put on one zero, their energies agreed within 0.13 meV per atom in nine of ten, but about one magnetic run in fifty ended in another state."}, "notes": ["The hull is built from a list of measured and predicted phases of these elements, in the same method. Most of those were relaxed by a learned potential and then loosely by DFT, which in a few left the potential's cell as it was.", "The formation energy leaves out zero-point energy, which matters with so much hydrogen, and in our tests those of compounds rich in N–H bonds lay 0.06 to 0.19 eV per atom below their measured enthalpies.", "The cohesive energy is relative to free atoms, and not to free molecules.", "An organic compound can lie far above the hull and still keep, since its bonds change only over high barriers.", "The groups are judged by their atoms' distances, and leave out bonds to metals.", "A label such as C1 counts that element's sites, in the structure's order.", "The formation energy is relative to graphite, H₂ molecules, O₂ molecules and N₂ molecules.", "Our list of phases has no other structure of this formula, so none was compared.", "In a crystal of molecules, the gap in r²SCAN+rVV10 was typically 35 to 45% narrower than by G₀W₀ in our tests."], "values": {"formation_energy_eV_per_atom": -0.256, "energy_above_hull_meV_per_atom": 154, "cohesive_energy_eV_per_atom": 4.84, "band_gap_eV": 3.26, "gap_is_direct": false, "least_direct_gap_eV": 3.3, "density_g_per_cm3": 1.44, "volume_Å3_per_atom": 8.41, "magnetic_order": "none", "covalent_groups_of_non_metals_per_formula_unit": {"C13H14N2O2": 1, "H2O": 1}, "dimensions_of_bonding": 0, "is_polar": false, "nearest_neighbours_Å": {"H–O": 0.98, "H–N": 1.01, "C–H": 1.08, "C–O": 1.28, "C–N": 1.36}, "neighbours": {"C1 and C7": "1 O at 1.28 to 1.35 Å and 2 C at 1.38 to 1.43 Å", "C2, C8 and C9": "1 N at 1.38 to 1.44 Å and 2 C at 1.38 to 1.49 Å", "C3, C5, C10, C11 and C13": "1 H at 1.08 to 1.09 Å and 2 C at 1.36 to 1.42 Å (C–C–C 120 to 121°)", "C4": "2 H at 1.09 Å (107° apart) and 2 C at 1.49 and 1.53 Å (C–C–C 111°)", "C6": "3 H at 1.09 Å and 1 C at 1.53 Å", "C12": "1 H at 1.08 Å, 1 N at 1.36 Å and 1 C at 1.36 Å (N–C–C 122°)", "H1, H2, H3, H5, H7, H8, H9, H12, H13, H14 and H15": "1 C at 1.08 to 1.09 Å", "H4": "1 O at 0.99 Å, facing 1 O at 1.74 Å (O–H···O 148°)", "H6": "1 N at 1.01 Å", "H10": "1 N at 1.02 Å, facing 1 O at 1.94 Å (N–H···O 166°)", "H11": "1 O at 0.98 Å, facing 1 O at 1.78 Å (O–H···O 174°)", "H16": "1 O at 0.98 Å, facing 1 N at 1.93 Å (O–H···N 168°)", "O1": "1 H at 0.99 Å and 1 C at 1.35 Å", "O2": "1 C at 1.28 Å", "O3": "2 H at 0.98 Å (106° apart)", "N1": "3 C (1 at 1.36, 1 at 1.38 and 1 at 1.44 Å)", "N2": "2 H at 1.01 and 1.02 Å (111° apart) and 1 C at 1.39 Å"}, "lowest_mixture_of_other_formulas": [{"formula": "NH3·H2O", "space_group": "Pbca", "share_of_atoms": 0.412, "formation_energy_eV_per_atom": -0.675}, {"formula": "C", "share_of_atoms": 0.353}, {"formula": "CH4", "space_group": "I-43m", "share_of_atoms": 0.147, "formation_energy_eV_per_atom": -0.258, "structure_is_from": "the Materials Project"}, {"formula": "H2O", "space_group": "R-3", "share_of_atoms": 0.088, "formation_energy_eV_per_atom": -1.067, "structure_is_from": "the Materials Project"}], "energy_above_that_mixture_meV_per_atom": 154}, "structure": {"cell": {"a": 7.74, "b": 7.782, "c": 11.167, "alpha": 95.42, "beta": 107.03, "gamma": 113.66}, "sites": [["C", "2i", 0.0302, 0.1979, 0.4137], ["C", "2i", 0.0297, 0.0435, 0.3416], ["C", "2i", 0.1273, 0.6892, 0.2898], ["C", "2i", 0.1578, 0.0968, 0.7678], ["C", "2i", 0.1352, 0.5482, 0.2091], ["C", "2i", 0.178, 0.0186, 0.8893], ["C", "2i", 0.2094, 0.3408, 0.5156], ["C", "2i", 0.2186, 0.8812, 0.2841], ["C", "2i", 0.2346, 0.5972, 0.1219], ["C", "2i", 0.3211, 0.9333, 0.1998], ["C", "2i", 0.3283, 0.7916, 0.119], ["C", "2i", 0.3802, 0.1609, 0.4615], ["C", "2i", 0.3839, 0.311, 0.5378], ["H", "2i", 0.0415, 0.9805, 0.9128], ["H", "2i", 0.0466, 0.6487, 0.3552], ["H", "2i", 0.0624, 0.3984, 0.2133], ["H", "2i", 0.123, 0.6598, 0.5745], ["H", "2i", 0.1593, 0.2374, 0.7862], ["H", "2i", 0.1271, 0.3252, 0.0176], ["H", "2i", 0.2, 0.8895, 0.8743], ["H", "2i", 0.2872, 0.1171, 0.7399], ["H", "2i", 0.3068, 0.1251, 0.9722], ["H", "2i", 0.2789, 0.4974, 0.9641], ["H", "2i", 0.3416, 0.5679, 0.7503], ["H", "2i", 0.3954, 0.0837, 0.1967], ["H", "2i", 0.4052, 0.8303, 0.0516], ["H", "2i", 0.5136, 0.1407, 0.4714], ["H", "2i", 0.5244, 0.412, 0.614], ["H", "2i", 0.4816, 0.4198, 0.1302], ["O", "2i", 0.1448, 0.7889, 0.6147], ["O", "2i", 0.2068, 0.4836, 0.5801], ["O", "2i", 0.4027, 0.6093, 0.8449], ["N", "2i", 0.2076, 0.0291, 0.3655], ["N", "2i", 0.248, 0.4569, 0.043]], "relaxed_in": "r²SCAN+rVV10", "before_relaxation": {"source": "a measured one from the Crystallography Open Database", "space_group": "P-1", "cell": {"a": 7.899, "b": 8.016, "c": 11.476, "alpha": 96.83, "beta": 106.27, "gamma": 113.14}, "sites": [["C", "2i", 0.0334, 0.2042, 0.4126], ["C", "2i", 0.0341, 0.0555, 0.3411], ["C", "2i", 0.138, 0.7086, 0.294], ["C", "2i", 0.1474, 0.0818, 0.7674], ["C", "2i", 0.1486, 0.5716, 0.216], ["C", "2i", 0.1645, 0.0139, 0.8857], ["C", "2i", 0.2047, 0.3413, 0.5148], ["C", "2i", 0.2201, 0.8918, 0.287], ["C", "2i", 0.2403, 0.6144, 0.1295], ["C", "2i", 0.3166, 0.9382, 0.2033], ["C", "2i", 0.3259, 0.8002, 0.1255], ["C", "2i", 0.372, 0.164, 0.4631], ["C", "2i", 0.3731, 0.31, 0.537], ["H", "2i", 0.0519, 0.9978, 0.9083], ["H", "2i", 0.0754, 0.6774, 0.3514], ["H", "2i", 0.0932, 0.4482, 0.2216], ["H", "2i", 0.122, 0.6884, 0.5671], ["H", "2i", 0.1434, 0.2017, 0.7829], ["H", "2i", 0.154, 0.364, 0.036], ["H", "2i", 0.1702, 0.8961, 0.8711], ["H", "2i", 0.2629, 0.101, 0.7461], ["H", "2i", 0.2824, 0.1047, 0.9528], ["H", "2i", 0.286, 0.517, 0.987], ["H", "2i", 0.3409, 0.5748, 0.7661], ["H", "2i", 0.375, 0.0623, 0.1996], ["H", "2i", 0.3907, 0.8321, 0.0693], ["H", "2i", 0.4872, 0.1502, 0.4791], ["H", "2i", 0.488, 0.3915, 0.604], ["H", "2i", 0.4984, 0.4169, 0.1437], ["O", "2i", 0.1375, 0.7808, 0.6162], ["O", "2i", 0.1996, 0.479, 0.5789], ["O", "2i", 0.4028, 0.6061, 0.8449], ["N", "2i", 0.2068, 0.0374, 0.3663], ["N", "2i", 0.2544, 0.4748, 0.0521]]}}, "measured": ["Measured at 298 K: a = 7.899 Å, b = 8.016 Å, c = 11.476 Å, α = 96.83°, β = 106.27° and γ = 113.14° (Acta Crystallographica E, 2007; COD 2213240). The relaxed volume is 7.7% smaller. In the measured cell, the relaxed fractional coordinates put every atom but H within 0.17 Å of its measured place, and every H within 0.36 Å. A measured place of H is often rough, above all where it was found with X-rays, which hardly see H and put it too near the atom that it is bonded to."], "notes_on_the_results": {"notes": ["DFT reaches this structure both by itself and after a learned potential has taken the relaxation's first steps. No distortion of lower symmetry was looked for, except any that an order of spins or orbitals brings, so the crystal may be unstable against one.", "Its volume ends 8% smaller than in the measured structure from which it began. The calculation leaves out thermal and zero-point expansion.", "The strongest bonds, judged by their lengths, form separate C₁₃H₁₄O₂N₂ and H₂O groups, and the shortest contact between those is H–O at 1.74 Å. That joins two of one kind of part, and not parts of different kinds. Between atoms other than H it is O–O at 2.62 Å.", "No moments survive from a start with parallel spins.", "The band gap is indirect, from the zone-boundary point k = (0.5, −0.5, 0) to the zone-boundary point k = (0, 0.5, −0.5). The least direct gap lies at the zone-boundary point k = (−0.5, 0.5, 0.5). Here k is in the reciprocal axes of the conventional cell."]}, "run_times": {"relaxation_and_ground_state": ["The learned potential PET-MAD, first guess at the structure, which DFT may not use (68 atoms): 33 s on 4 vCPUs (Intel Xeon).", "r²SCAN+rVV10 single point, 2 runs (68 atoms, 18 k-points, spin-polarised): 12 to 15 s each on 16 vCPUs.", "r²SCAN+rVV10 relaxation, 4 runs (68 atoms): from 12 s (12 k-points, 7 steps) to 22 s (18 k-points, 14 steps) on 16 vCPUs (AMD EPYC), summing to 69 s.", "r²SCAN+rVV10 single point with band energies, 2 runs (68 atoms, 18 k-points): 14 s (bands at 60 k-points) and 38 s (bands at 85 k-points) on 16 vCPUs.", "Together these used 42 vCPU-minutes."]}}